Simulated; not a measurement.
{"formula": "RhSF", "space_group": "P3m1", "property": "relaxed structure and formation energy", "method": {"name": "r²SCAN+rVV10", "program": "dft", "known_error": "On layered crystals in our tests, it missed measured formation enthalpies by 0.08 eV per atom and volumes by 1.9% on average; but in 131 F-rich crystals, r²SCAN+rVV10, mostly without a U, made every volume smaller than the measured one, by 6% on average. Its competing phases and elements may have used any of our builds. Put on one zero, their energies agreed within 0.13 meV per atom in nine of ten, but about one magnetic run in fifty ended in another state."}, "notes": ["A learned potential took the relaxation's first steps, and DFT finished it. No distortion of lower symmetry was looked for, except any that an order of spins or orbitals brings, so the crystal may be unstable against one.", "The hull is built from a list of measured and predicted phases of these elements, in the same method. Most of those were relaxed by a learned potential and then loosely by DFT, which in a few left the potential's cell as it was.", "In our tests the cohesive energies of 22 transition metals missed by 0.4 eV per atom on average, and a compound carries its elements' errors in proportion.", "The formation energy is relative to fcc Rh, orthorhombic S₈ and F₂ molecules.", "Our list of phases has no other structure of this formula, so none was compared.", "In our tests on compounds of Rh, Ir, Pd, Pt or Au with oxygen or a halogen, the gap in r²SCAN+rVV10 was typically 30 to 50% narrower than HSE06's, which may itself be too wide."], "structure": {"cell": {"a": 3.276, "c": 4.817}, "sites": [["Rh", "1a", 0, 0, 0], ["S", "1b", "1/3", "2/3", 0.2467], ["F", "1c", "2/3", "1/3", 0.7524]], "relaxed_in": "r²SCAN+rVV10", "before_relaxation": {"source": "a guess, made by putting other elements into another crystal's structure, and relaxing or resizing it with learned potentials", "space_group": "P3m1", "cell": {"a": 3.286, "c": 5.017}, "sites": [["Rh", "1a", 0, 0, 0], ["S", "1b", "1/3", "2/3", 0.2348], ["F", "1c", "2/3", "1/3", 0.7593]]}}, "values": {"formation_energy_eV_per_atom": -1.219, "energy_above_hull_meV_per_atom": 0, "cohesive_energy_eV_per_atom": 4.48, "band_gap_eV": 1.17, "gap_is_direct": false, "least_direct_gap_eV": 1.98, "density_g_per_cm3": 5.71, "volume_Å3_per_atom": 14.93, "magnetic_order": "none", "dimensions_of_bonding": 2, "is_polar": true, "nearest_neighbours_Å": {"Rh–S": 2.23, "Rh–F": 2.24}, "neighbours": {"Rh": "3 S at 2.23 Å and 3 F at 2.24 Å [RhS₃F₃ octahedron, angles 86 to 94°]", "S": "3 Rh at 2.23 Å", "F": "3 Rh at 2.24 Å"}, "shortest_distances_of_other_pairs_Å": {"Rh–Rh": 3.28}, "lowest_mixture_of_other_formulas": [{"formula": "Rh2S3", "space_group": "Pbcn", "share_of_atoms": 0.556, "formation_energy_eV_per_atom": -0.647, "structure_is_from": "the Materials Project"}, {"formula": "RhF3", "space_group": "R-3c", "share_of_atoms": 0.444, "formation_energy_eV_per_atom": -1.832, "structure_is_from": "the Materials Project"}], "energy_above_that_mixture_meV_per_atom": -45}, "notes_on_the_results": {"notes": ["Through its 3 S and 3 F, Rh shares edges with 6 Rh.", "The strongest bonds, judged by their lengths, form layers, and the shortest contact between those is S–F at 3.08 Å.", "The relaxed crystal is itself among the listed phases, one built by analogy with a form of RhSeF.", "No moments survive from a start with parallel spins.", "The band gap is indirect, from Γ to K. The least direct gap lies at K."]}, "run_times": {"relaxation_and_ground_state": ["The learned potential PET-MAD, first guess at the structure, which DFT may not use (3 atoms): 11 s on 4 vCPUs (AMD EPYC).", "r²SCAN+rVV10 single point (3 atoms, 240 k-points, spin-polarised): 6 s on 4 vCPUs (AMD EPYC).", "r²SCAN+rVV10 relaxation, 2 runs (3 atoms): 7 s (240 k-points, 8 steps) and 8 s (972 k-points, 2 steps) on 4 vCPUs (AMD EPYC).", "r²SCAN+rVV10 single point with band energies, 3 runs (3 atoms, 240 k-points): from 4 s (bands at 11 k-points) to 7 s (bands at 193 k-points) on 4 vCPUs (AMD EPYC), summing to 16 s.", "Together these used 3.2 vCPU-minutes."]}}